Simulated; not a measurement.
{"formula": "Fe11InO16", "space_group": "Cmcm", "property": "orbital make-up of the electronic states", "method": {"name": "r²SCAN+U (U = 2.5 eV on Fe), with Löwdin's projections of the states", "program": "our DFT code", "known_error": "In our tests on eleven compounds of Cr to Ni, VASP's U, which acts on other orbitals than our DFT code's, gave the d states 1 to 9 points more of the valence edge, in one made the lowest empty state another band's, and moved the d states' centre up by up to 0.4 eV and the anion's p down by up to 0.6 in the five where those were compared, while another choice of orbitals often changes a share by 10 to 60% of itself."}, "notes": ["Our DFT code projects the states on free atoms' orbitals, made orthogonal by Löwdin's method, and our own script averages over energy, so counts and shares are approximate.", "A shell's centre is the mean energy of the middle 80% of its filled states, over all its element's atoms, and its marks are the means around their 10% and 90% points. Its count includes its share of the bonds, so a formally empty shell has one too.", "What a shell has below the lowest energy that is counted, as in the 2s bands of N, O and F, is left out, so its count can be short.", "Energies are from the valence-band top, and states are counted down to −12 eV, or −17 for In 5s. A shell may have gaps between its marks, so its centre is a mean and needn't be a level. Weight in a distant band can pull a mark far out, and the centre too.", "The U lowers the filled states of the shell that it acts on and raises the empty ones, so these figures depend on its size.", "The shares of the highest filled and the lowest empty state are means over any states that are degenerate with them. Those within 0.3 eV can differ, since a flatter band nearby can outweigh that state.", "The rest of the states lies in shells that aren't named, such as most elements' outer s, or in no orbital, as between the atoms. Most metals' empty p shells aren't projected on, so their neighbours' counts and shares take in part of that weight.", "These states are calculated without spin–orbit coupling, which would split In 5p.", "The remaining notes are on the crystal's structure and ground state.", "In our tests on oxides, the gap in r²SCAN with a U missed measured ones by 0.5 eV on average, and was about as often too wide as too narrow.", "r²SCAN+U can choose the wrong magnetic order, or give one to a crystal that really has none."], "caution": "The crystal's structure or ground state is in some doubt; see the notes after the results.", "values": {"filled_shells": {"Fe 3d": {"electrons_per_atom": 5.9, "centre_eV": -5.67, "lower_mark_eV": -8.1, "upper_mark_eV": -1.6}, "In 5s": {"electrons_per_atom": 0.6, "centre_eV": -6.89, "lower_mark_eV": -8.6, "upper_mark_eV": -4.1}, "In 5p": {"electrons_per_atom": 0.8, "centre_eV": -5.39, "lower_mark_eV": -7.6, "upper_mark_eV": -2.9}, "O 2p": {"electrons_per_atom": 5.2, "centre_eV": -4.45, "lower_mark_eV": -7.3, "upper_mark_eV": -2.2}}, "shares_within_0.3_eV_of_the_valence_band_top_percent": {"Fe 3d": 91, "O 2p": 8, "the rest": 2}, "shares_within_0.3_eV_of_the_conduction_band_bottom_percent": {"Fe 3d": 89, "O 2p": 9, "the rest": 1}, "shares_of_the_highest_filled_state_percent": {"Fe 3d": 87, "O 2p": 11, "the rest": 2}, "shares_of_the_lowest_empty_state_percent": {"Fe 3d": 91, "O 2p": 5, "In 5s": 1, "the rest": 3}, "other_spins_edge_below_the_valence_band_top_eV": 0.78, "other_spins_edge_above_the_conduction_band_bottom_eV": 0.88, "top_and_bottom_have_opposite_spins": false}, "structure": {"cell": {"a": 11.978, "b": 17.108, "c": 6.016}, "sites": [["Fe", "4a", 0, 0, 0], ["Fe", "4b", 0, 0.5, 0], ["Fe", "4c", 0, 0.189, 0.25], ["Fe", "8d", 0.25, 0.25, 0], ["Fe", "8g", 0.1329, 0.3725, 0.25], ["Fe", "8g", 0.1178, 0.8786, 0.25], ["Fe", "8g", 0.2495, 0.0606, 0.25], ["In", "4c", 0, 0.6884, 0.25], ["O", "8f", 0, 0.1258, 0.5058], ["O", "8f", 0, 0.3837, 0.0259], ["O", "8g", 0.1157, 0.4984, 0.25], ["O", "8g", 0.1231, 0.996, 0.25], ["O", "8g", 0.1232, 0.2576, 0.25], ["O", "8g", 0.1375, 0.7591, 0.25], ["O", "16h", 0.2542, 0.1227, 0.5102]], "relaxed_in": "r²SCAN+U (U = 2.5 eV on Fe)", "starting_structure": "a calculated one from the Materials Project"}, "ground_state": {"method": "r²SCAN+U", "program": "our DFT code", "energy_above_hull_meV_per_atom": 12, "magnetic_order": "ferrimagnetic"}, "notes_on_the_results": {"notes": ["The remaining notes are on the crystal's structure and ground state.", "The lowest calculated mixture of competing phases rests on the fitted energy of Fe, with which that metal's compounds are usually off by 0.1 eV for each of its atoms, and seldom by over 0.3. Alloys and other metal-rich compounds of Fe are left out in r²SCAN+U, and one of them might lower the mixture.", "The electrons with a U may settle in several states, and this is the lowest that a search found in this cell."]}, "run_times": {"this_property": ["Our DFT code, r²SCAN+U single point with density of states (56 atoms, 45 k-points, 324-point k-mesh for the density of states, spin-polarised): 6.8 min on 16 vCPUs (Intel Xeon)."]}}